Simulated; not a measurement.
{"formula": "C12H18F12FeN6Sb2", "space_group": "R-3", "property": "Mössbauer parameters", "of": {"nucleus": "57Fe"}, "method": {"name": "r²SCAN+rVV10", "program": "dft", "known_error": "In our tests its isomer shifts missed 37 measured ones by 0.07 mm/s on average, and its splittings were typically a quarter off, but far more in FeSi, FeP and FeSe and where d orbitals are nearly degenerate."}, "notes": ["The parameters are for atoms at rest. Velocities are for the γ ray of 14.41 keV. The splitting has the sign of eQVzz, for the excited level's tabulated quadrupole moment Q of +160 mb (Stone, IAEA, INDC(NDS)-0833, 2021).", "The isomer shift is against α-iron, at room temperature, from the density at the nucleus by a straight line that is fitted to the measured shifts of 37 sites.", "Spin–orbit coupling is left out, which can move the gradients at and beside Sb. In our tests it moved some heavy elements' by next to nothing, and Bi's in Bi₂Se₃ by over half.", "The remaining notes are on the crystal's structure and ground state.", "In a crystal of molecules, the gap in r²SCAN+rVV10 was typically 35 to 45% narrower than by G₀W₀ in our tests."], "caution": "The crystal's structure or ground state is in some doubt; see the notes after the results.", "values": {"sites": {"Fe": {"isomer_shift_mm_per_s": 0.31, "quadrupole_splitting_mm_per_s": 0.03, "Vzz_1e21_V_per_m2": 0.173, "asymmetry": 0, "Vzz_axis": "along c"}}}, "structure": {"cell": {"a": 10.726, "c": 17.559}, "sites": [["Fe", "3a", 0, 0, 0], ["Sb", "6c", 0, 0, 0.3333], ["C", "18f", 0.005, 0.2387, 0.9032], ["C", "18f", 0.0093, 0.353, 0.8584], ["N", "18f", 0.0023, 0.1469, 0.9383], ["H", "18f", -0.0112, 0.6619, 0.5348], ["H", "18f", 0.0038, 0.22, 0.1994], ["H", "18f", 0.0405, 0.7829, 0.4565], ["F", "18f", -0.0047, 0.1419, 0.3953], ["F", "18f", -0.0003, 0.1437, 0.7295]], "relaxed_in": "r²SCAN+rVV10", "starting_structure": "a measured one from the Crystallography Open Database"}, "ground_state": {"method": "r²SCAN+rVV10", "program": "dft", "energy_above_hull_meV_per_atom": 231, "magnetic_order": "none"}, "notes_on_the_results": {"notes": ["By Löwdin's projections, Fe's d orbitals hold 6.57 electrons, and dxy + dx²−y² − (dxz + dyz)/2 − dz² is −0.01, with z along the axis of Vzz. These counts move charge from anions to cations, so they compare only between sites with like neighbours, and to about 0.03 electron. A positive imbalance makes Vzz more positive, but uneven p orbitals, which aren't counted, often outweigh it.", "The remaining notes are on the crystal's structure and ground state.", "Its volume ends 9% smaller than in the measured structure from which it began. The calculation leaves out thermal and zero-point expansion.", "An atom of Fe has a shortest bond of 1.90 Å, against 2.15 in the starting structure. So it may have ended in a lower spin state than the real crystal's, and then the structure, moments and gap aren't the real one's."]}, "run_times": {"this_property": ["r²SCAN+rVV10 single point with electric field gradients (51 atoms, 81 k-points): 13 s on 16 vCPUs (Intel Xeon).", "r²SCAN+rVV10 single point (51 atoms, 81 k-points): 34 s on 16 vCPUs (Intel Xeon).", "Together these used 13 vCPU-minutes."]}}